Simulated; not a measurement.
{"formula": "Sr3Pd7Ag2", "space_group": "R-3m", "property": "relaxed structure and formation energy", "method": {"name": "r²SCAN", "program": "dft", "known_error": "On alloys and other crystals with few anions or none in our tests, it missed measured formation enthalpies by 0.05 eV per atom and volumes by 1.5% on average. Its competing phases and elements may have used any of our builds. Put on one zero, their energies agreed within 0.13 meV per atom in nine of ten, but about one magnetic run in fifty ended in another state."}, "notes": ["A learned potential took the relaxation's first steps, and DFT finished it. No distortion of lower symmetry was looked for, except any that an order of spins or orbitals brings, so the crystal may be unstable against one.", "The hull is built from a list of measured and predicted phases of these elements, in the same method. Most of those were relaxed by a learned potential and then loosely by DFT, which in a few left the potential's cell as it was.", "In our tests the cohesive energies of 22 transition metals missed by 0.4 eV per atom on average, and a compound carries its elements' errors in proportion.", "The states at the Fermi level are averaged over about 0.1 eV.", "A label such as Sr1 counts that element's sites, in the structure's order.", "The formation energy is relative to fcc Sr (ferromagnetic in r²SCAN, unlike the real metal; the moments lower that metal by about 8 meV per Sr atom), fcc Pd (ferromagnetic in r²SCAN, unlike the real metal; the moments lower that metal by about 10 meV per Pd atom) and fcc Ag.", "Our list of phases has no other structure of this formula, so none was compared."], "structure": {"cell": {"a": 5.543, "c": 26.908}, "sites": [["Sr", "3a", 0, 0, 0], ["Sr", "6c", 0, 0, 0.1396], ["Pd", "3b", 0, 0, 0.5], ["Pd", "18h", 0.166, 0.834, 0.2495], ["Ag", "6c", 0, 0, 0.3332]], "relaxed_in": "r²SCAN", "before_relaxation": {"source": "a calculated one from the Alexandria database", "space_group": "R-3m", "cell": {"a": 5.599, "c": 27.214}, "sites": [["Sr", "3a", 0, 0, 0], ["Sr", "6c", 0, 0, 0.1397], ["Pd", "3b", 0, 0, 0.5], ["Pd", "18h", 0.1659, 0.8341, 0.2492], ["Ag", "6c", 0, 0, 0.3333]]}}, "values": {"formation_energy_eV_per_atom": -0.538, "energy_above_hull_meV_per_atom": 0, "cohesive_energy_eV_per_atom": 3.86, "band_gap_eV": 0.0, "states_at_fermi_level_per_eV_per_atom": 0.35, "unenhanced_sommerfeld_coefficient_mJ_per_K2_per_mol_of_atoms": 0.82, "density_g_per_cm3": 8.51, "volume_Å3_per_atom": 19.89, "magnetic_order": "none", "dimensions_of_bonding": 3, "is_polar": false, "nearest_neighbours_Å": {"Pd–Pd": 2.75, "Pd–Ag": 2.76, "Sr–Pd": 3.15, "Sr–Ag": 3.2}, "neighbours": {"Sr1": "6 Ag at 3.20 Å, 12 Pd at 3.57 Å and 2 Sr at 3.76 Å", "Sr2": "12 Pd (6 at 3.15, 3 at 3.28 and 3 at 3.36 Å) and 4 Sr (3 at 3.52 and 1 at 3.76 Å)", "Pd1": "6 Pd at 2.75 Å and 6 Sr at 3.28 Å [icosahedron]", "Pd2": "5 Pd (1 at 2.75, 2 at 2.76 and 2 at 2.78 Å), 2 Ag at 2.76 and 2.77 Å and 5 Sr (2 at 3.15, 1 at 3.36 and 2 at 3.57 Å) [icosahedron]", "Ag": "6 Pd (3 at 2.76 and 3 at 2.77 Å), 3 Sr at 3.20 Å and 3 Ag at 3.20 Å"}, "lowest_mixture_of_other_formulas": [{"formula": "SrPd2", "space_group": "Fd-3m", "share_of_atoms": 0.667, "formation_energy_eV_per_atom": -0.661, "structure_is_from": "the Materials Project"}, {"formula": "PdAg3", "space_group": "P4/mmm", "share_of_atoms": 0.222, "formation_energy_eV_per_atom": -0.075, "structure_is_by_analogy": true}, {"formula": "SrPd3", "space_group": "R-3m", "share_of_atoms": 0.111, "formation_energy_eV_per_atom": -0.54, "structure_is_from": "Alexandria"}], "energy_above_that_mixture_meV_per_atom": -20}, "notes_on_the_results": {"notes": ["The relaxed crystal is itself among the listed phases, one from Alexandria.", "No lower state came from starting with parallel spins."]}, "run_times": {"relaxation_and_ground_state": ["The learned potential PET-MAD, first guess at the structure, which DFT may not use (12 atoms): 10 s on 4 vCPUs (Intel Xeon).", "r²SCAN single point, 5 runs (12 atoms): from 9 s (49 k-points, spin-polarised) to 23 s (392 k-points) on 4 vCPUs (AMD EPYC), summing to 83 s.", "r²SCAN relaxation (12 atoms, 196 k-points, 4 steps): 11 s on 16 vCPUs (AMD EPYC).", "r²SCAN single point with band energies (12 atoms, 196 k-points, bands at 98 k-points): 15 s on 16 vCPUs (AMD EPYC).", "Together these used 13 vCPU-minutes."]}}